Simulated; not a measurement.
{"formula": "Bi2O2(SeO4)", "space_group": "Ccce", "property": "point defect", "of": {"defect": "interstitial Bi"}, "method": {"name": "HSE06 supercell at one k-point, with the atoms held where r²SCAN left them after a search in PBEsol, and corrected for its size", "program": "VASP 6.6.1, with our DFT code for the band gap and the permittivities, and pydefect 0.10.1 for the correction"}, "notes": ["Charges from +3 to +1 were calculated, in a supercell of 72 atoms whose images lie 10.0 Å apart. There, at one mean-value k-point, away from Γ, VASP relaxed twelve defect structures with PBEsol, and then, with r²SCAN, the best at each charge that the defect held. A relaxation stops, often at its first step in the second functional, once it is predicted to gain under 4 meV more in the first or 8 meV in the second, and that gain is counted. One that runs out of steps may have up to 50 meV left. The size correction (after Kumagai and Oba) uses a static permittivity of 23 to 63 by axis.", "The search stops at a charge of +3, though the defect has more electrons to lose. So a level may be missing where the Fermi level is low.", "Only its likeliest places were calculated, so a lower one may have been missed. Only the nearest neighbours are listed, so longer bonds may be left out.", "In such a compound of Bi, HSE06's gap may be too wide as well as too narrow, and the levels' depths err with it.", "The remaining notes are on the crystal's structure and ground state.", "With spin–orbit coupling a gap in r²SCAN is usually too narrow, so it needn't be nearer the real one than the gap without."], "values": {"host_band_gap_eV": 3.53, "stable_charges": null, "transition_levels": [{"charges": "+3/+1", "above_valence_band_eV": 2.48, "below_conduction_band_eV": 1.05}, {"charges": "+1/0", "above_valence_band_eV": null, "below_conduction_band_eV": null}]}, "structure": {"origin_choice": 2, "cell": {"a": 5.727, "b": 15.221, "c": 5.746}, "sites": [["Bi", "8f", 0, 0.5788, 0.25], ["Se", "4a", 0, 0.25, 0.25], ["O", "8h", 0.25, 0, 0.0116], ["O", "16i", 0.1569, 0.1803, 0.4063]], "relaxed_in": "r²SCAN", "starting_structure": "a guess, made by putting other elements into another crystal's structure, and relaxing or resizing it with learned potentials"}, "ground_state": {"method": "r²SCAN", "program": "our DFT code", "energy_above_hull_meV_per_atom": 9, "magnetic_order": "none"}, "notes_on_the_results": {"notes": ["VASP then ran HSE06 on three of the defect's structures and on the perfect cell, with the atoms held. Those are the states that were stable in r²SCAN or might become so, and the hybrid hasn't tested any other charge. The valence-band top is the perfect cell's highest level, moved by r²SCAN's step from its k-point to the true top, and the gap of 3.5 eV is HSE06's by our DFT code. These values leave out spin–orbit coupling, which narrows the ground state's gap by 0.48 eV.", "The study in r²SCAN has these doubts. A separate search, for the crystal's doping limits, found this defect lower, with a formation energy at the valence-band top of −1.73 eV at a charge of +5. So which charges are stable isn't settled, nor is any level or energy that this undercuts. No charge more negative than +1 was calculated. The defect may rearrange again to take more carriers, so which of those are stable isn't known. The hybrid ran only on its structures, so a level beside a charge of +5 and 0 isn't settled here either.", "As the Fermi level rises through the gap, the defect's charge seems to go from +3 to +1, then 0. (+3/+1) lies 2.48 eV above the valence-band top and 1.05 eV below the conduction-band bottom. It takes more than one electron at once (negative U), and there the charge +2 lies 0.18 eV higher. (+1/0) isn't settled: at a charge of 0, its electron might trap itself in so polar a crystal, and no distortion that would trap it was calculated. It isn't known whether the defect can turn negative.", "Counting from the valence-band top, the study from r²SCAN's energies, in the same gap, has (+3/+1) at 2.52 eV; (+1/0) not settled. Not all of that study's levels are settled.", "At a charge of +3, it has 8 O at 2.46 Å. At a charge of +1, it has 8 O at 2.37 to 2.77 Å, and one Bi atom has moved 0.9 Å away from it.", "The remaining notes are on the crystal's structure and ground state.", "Without spin–orbit coupling, a wide gap in r²SCAN of an oxide of Bi is typically within about 10% of the measured edge of absorption."], "on_the_method": {"known_error": "This sort of defect wasn't checked systematically, but donors' levels deeper than 0.1 eV were 0.3 eV from measured ones on average, and anion vacancies' 0.5 eV."}}, "run_times": {"this_property": ["Our DFT code, r²SCAN single point, 2 runs (18 atoms): 10 s (36 k-points) and 22 s (160 k-points) on 4 vCPUs (AMD EPYC).", "Our DFT code, HSE06 single point with band energies (18 atoms, 36 k-points, bands at 3 k-points): 70 s on 16 vCPUs (AMD EPYC).", "Our DFT code, r²SCAN single point with band energies (18 atoms, 72 k-points, bands at 4 k-points): 17 s on 4 vCPUs (AMD EPYC).", "Our DFT code, r²SCAN DFPT Γ-point phonons, permittivity and Born charges with their ground state (18 atoms, 75 k-points, further k-points of its own for the field's response): 56 s on 16 vCPUs (AMD EPYC).", "pydefect, finite-size charge corrections, 18 runs: 2 to 3 s each on 4 vCPUs (AMD EPYC), summing to 41 s.", "Its runs, timed or not, include those on the perfect crystal, and the semilocal search for the defect's structures."]}}